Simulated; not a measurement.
{"formula": "K2Tl2Se2S", "space_group": "C2/m", "property": "refractive index and optical absorption", "method": {"name": "r²SCAN+rVV10 by independent particles, moved to HSE06's gap, without excitons, local fields, phonons or spin–orbit coupling", "program": "dft", "known_error": "In our tests on 54 crystals with direct gaps over 1.2 eV, it missed the refractive index measured below the gap by 3% on average, while Abbe numbers were about a quarter too high, and absorption near the edge was often only half the measured."}, "notes": ["If p, d or f levels of Tl form a band edge, spin–orbit coupling mixes them, which can shrink the spread between polarisations.", "Coordinates of k are in the reciprocal axes of the conventional cell."], "caution": "The crystal's structure or ground state is in some doubt; see the notes after the results.", "values": {"refractive_index_at_long_wavelengths": 3.49, "electronic_permittivity": 14.3, "refractive_index_at_589_nm": 2.02, "refractive_index_at_589_nm_by_polarisation": {"at 50° from a": 0.31, "at 21° from c": 2.51, "along b": 3.24}, "birefringence_at_long_wavelengths": 3.217, "birefringence_at_589_nm": 2.928, "abbe_number": null, "onset_of_direct_absorption_at_1_per_μm_eV": 0.6, "onset_above_band_gap_eV": 0.16, "onset_of_direct_absorption_at_10_per_μm_eV": 0.9, "direct_absorption_at_589_nm_per_μm": null, "efficiency_of_an_ideal_solar_cell_0.5_μm_thick_by_direct_absorption_percent": 10.9}, "structure": {"cell": {"a": 14.758, "b": 4.249, "c": 8.162, "beta": 119.08}, "sites": [["K", "4i", 0.4667, 0, 0.2483], ["Tl", "4i", 0.1957, 0, 0.2714], ["Se", "4i", 0.1563, 0, 0.5996], ["S", "2a", 0, 0, 0]], "relaxed_in": "r²SCAN+rVV10", "starting_structure": "a calculated one from the Alexandria database"}, "ground_state": {"method": "r²SCAN+rVV10", "program": "dft", "energy_above_hull_meV_per_atom": 63, "magnetic_order": "none"}, "notes_on_the_results": {"notes": ["Every transition is moved up by 0.18 eV, which makes the least direct gap 0.59 eV, as in HSE06. The band gap in HSE06 is 0.44 eV, and without phonons nothing is absorbed between the two.", "The transition across r²SCAN+rVV10's least direct gap, at a point near k = (0.3, 0, 0.17), is allowed: its Kane energy 2|p|²/m is 2.01 eV, as a mean over polarisations.", "Some polarisation reaches 1 per μm at 0.59 eV, and at 1.51 eV all of them do, a spread of 0.91 eV. The first polarisation lies at 41° from a and the last at 18° from c, 84° apart.", "Up to 8 eV, the mean ε₂, smoothed by 0.1 eV, has 5 peaks, of which the lowest in energy and the most prominent are 18 at 1.7 eV, 3.9 at 3.3 eV, 5.9 at 4.4 eV and 6.5 at 5.0 eV.", "Light of 589 nm lies above the direct gap, so the index there is the real part of a complex one, which we haven't tested and which can change fast with the wavelength. The mean index doesn't rise from 656 nm to 486, where it is 2.94 and 1.83, so it has no Abbe number.", "The mean indices, the absorption, its onsets and the efficiency are from n and k averaged over the three principal polarisations, whose permittivities are the eigenvalues of the complex tensor. The electronic permittivity is the mean of those eigenvalues in the static limit, and so needn't be the mean index squared. At 589 nm the three polarisations have indices of 0.31, 2.51 and 3.24, and coefficients 4πk/λ of 112, 3.1 and 11 per μm. The onsets that are given for single polarisations are for linear ones, which needn't be these. Where the polarisations differ much, a real film or powder can be far from their mean, depending on its grains' size and orientation. For the first polarisation, ε₁ is negative, and a flat face would reflect 96% of the light, so the coefficient says how fast light dies away inside the crystal, and not how much of a beam is absorbed. No mean absorption is given at that wavelength, since at least one polarisation both absorbs and has a negative ε₁, with a reflectance of over 90%, so its coefficient is no fair measure of its absorption. Strong transitions at lower photon energies push at least one polarisation's ε₁ near or below zero there. Local fields and those transitions' lifetimes would move and weaken that resonance, so the values at this wavelength are only rough.", "Sunlight (AM1.5G) offers 66.8 mA/cm² above the band gap of 0.44 eV, of which a film 500 nm thick on a mirror, with no reflection at its front, absorbs 62.0 by direct transitions. With only the radiative loss of a perfect absorber with that gap, a film's efficiency would be 10.9%.", "The onsets share the error of HSE06's gap. In our tests on 27 semiconductors to which it gave under 1 eV, HSE06 missed the measured gap by 0.2 eV on average.", "The remaining notes are on the crystal's structure and ground state.", "In r²SCAN+rVV10, a gap as narrow as this crystal's is often half the real one, or less."]}, "run_times": {"this_property": ["HSE06 single point with band energies, 2 runs (7 atoms, 80 k-points): 11 s (bands at 6 k-points) and 29 s (bands at 9 k-points) on 16 vCPUs.", "r²SCAN+rVV10 single point with independent-particle optics (7 atoms, 144 k-points, 81 bands, k·p interpolation between the k-points): 82 s on 4 vCPUs (Intel Xeon).", "r²SCAN+rVV10 single point with independent-particle optics (7 atoms, 144 k-points, 1 k-point for the optics, 10 empty bands): 53 s on 4 vCPUs (Intel Xeon).", "Together these used 20 vCPU-minutes."]}}